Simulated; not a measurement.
{"formula": "Cd2Sn2Sb3As", "space_group": "C2", "property": "lattice thermal conductivity", "of": {"temperature_K": 600}, "method": {"name": "the phonons' Boltzmann equation with three-phonon, four-phonon and isotope scattering but none by electrons, and wave-like tunnelling between branches, on forces from r²SCAN+rVV10", "program": "The DFT code, phono3py 4.13 and FourPhonon 1.3, with our own scripts for the force constants", "known_error": "In our test of r²SCAN near 300 K on 7 crystals with such strongly damped phonons, it was typically a factor of 1.4 from the measured value, and mostly too low. None of those was a metal or a magnet, or held hydrogen."}, "notes": ["Sb and As are ordered here on sites with like surroundings, over which a real sample may mix them at random. The conductivity is the ordered model's. Scattering by disorder is left out, so the disordered alloy's may be several times lower, above all where it mixes unlike masses.", "The conductivity is a mean over directions, for the perfect lattice as it is at 0 K, whether or not that survives to this temperature.", "The force constants were fitted to the forces in 178 randomly displaced supercells, without the long-range forces of Born charges, which need a gap.", "The strongest bonds set the cubic forces' share, which says little of a loosely held atom.", "The carriers' medians are weighted by the heat that each mode carries, and that of the free path needn't be the product of the other two. These medians follow whichever modes still carry the heat, so more scattering can raise them.", "Branches are counted from the lowest at each wavevector.", "The phonons' mesh has 1,430 wavevectors, and a listed mode's share of the heat is that of all its equivalent wavevectors together. The modes nearest Γ also stand for the longer waves that the mesh misses, so their shares, and those of the lowest frequencies, depend on the mesh. The four-phonon rates are sampled at random, so the lifetime and share of a mode that is scattered mostly that way can be far off.", "Tunnelling between branches is in the conductivity, and is left out of the shares of the heat and of the medians.", "The grains' walls are taken to scatter every phonon. The values by axis within one grain have the bulk crystal's tunnelling.", "An element's sites are numbered in the order in which the structure lists them.", "The heat capacity and the diffusivity too are the vibrations' alone.", "The supercells' electrons are smeared by 0.2 eV, which weakens any anomaly that comes from the Fermi surface.", "Wavevectors q are in the reciprocal axes of the conventional cell.", "The values leave out spin–orbit coupling."], "caution": "Some of these results are doubtful; see the notes after them.", "structure": {"cell": {"a": 14.137, "b": 6.447, "c": 6.411, "beta": 116.45}, "sites": [["Cd", "4c", 0.1186, 0, 0.8557], ["Sn", "4c", 0.1219, 0.5242, 0.3823], ["Sb", "2a", 0, 0.2658, 0], ["Sb", "4c", 0.2497, 0.2648, 0.7544], ["As", "2b", 0, 0.7587, 0.5]], "relaxed_in": "r²SCAN+rVV10", "starting_structure": "a calculated one from the Open Quantum Materials Database"}, "values": {"conductivity_W_per_m_K": 2.0, "conductivity_by_axis_W_per_m_K": {"a": 2.0, "b": 2.0, "c": 1.9}, "isotopically_pure_conductivity_W_per_m_K": 2.0, "conductivity_in_100_nm_grains_W_per_m_K": 1.2, "conductivity_by_axis_within_one_100_nm_grain_W_per_m_K": {"a": 1.1, "b": 1.2, "c": 1.2}, "frequency_below_which_heat_is_carried_in_100_nm_grains_cm-1": {"50%": 33, "90%": 92}, "percent_of_heat_by_the_lowest_three_branches_in_100_nm_grains": 55, "lattice_thermal_diffusivity_mm2_per_s": 1.5, "isochoric_heat_capacity_MJ_per_m3_K": 1.26, "heat_carriers": {"median_free_path_nm": 61, "median_speed_km_per_s": 1.9, "median_lifetime_ps": 33, "percent_of_heat_capacity_that_carries_half_the_heat": 0.51}, "frequency_below_which_heat_is_carried_cm-1": {"50%": 23, "90%": 76}, "percent_of_heat_by_frequency_cm-1": {"0 to 10": 7, "10 to 20": 38, "20 to 30": 20, "30 to 40": 9, "40 to 50": 6, "50 to 60": 6, "60 to 70": 3, "70 to 80": 2, "80 to 90": 3, "90 to 100": 2, "over 100": 4}, "percent_of_heat_by_branch": {"1": 29, "2": 27, "3": 16, "4": 2, "5": 3, "6": 4, "7 to 24": 18}, "modes_that_carry_the_most_heat": [{"branch": 3, "at": "q = (0, 0, 1/13)", "equivalent_wavevectors": 2, "frequency_cm-1": 16, "speed_km_per_s": 3.6, "lifetime_ps": 120, "percent_of_heat": 3.1}, {"branch": 3, "at": "q = (1/5, 0, 0)", "equivalent_wavevectors": 2, "frequency_cm-1": 18, "speed_km_per_s": 3.3, "lifetime_ps": 100, "percent_of_heat": 2.6}, {"branch": 3, "at": "q = (0, 1/11, 0)", "equivalent_wavevectors": 2, "frequency_cm-1": 16, "speed_km_per_s": 3.4, "lifetime_ps": 98, "percent_of_heat": 2.6}, {"branch": 3, "at": "q = (1/5, 0, −1/13)", "equivalent_wavevectors": 2, "frequency_cm-1": 19, "speed_km_per_s": 3.5, "lifetime_ps": 78, "percent_of_heat": 2.2}, {"branch": 2, "at": "q = (0, 1/11, 0)", "equivalent_wavevectors": 2, "frequency_cm-1": 10, "speed_km_per_s": 2.1, "lifetime_ps": 200, "percent_of_heat": 2.0}, {"branch": 2, "at": "q = (0, 1/11, 1/13)", "equivalent_wavevectors": 4, "frequency_cm-1": 13, "speed_km_per_s": 2.1, "lifetime_ps": 110, "percent_of_heat": 1.8}, {"branch": 1, "at": "q = (1/5, 0, 0)", "equivalent_wavevectors": 2, "frequency_cm-1": 11, "speed_km_per_s": 2.0, "lifetime_ps": 190, "percent_of_heat": 1.8}, {"branch": 1, "at": "q = (0, 0, 1/13)", "equivalent_wavevectors": 2, "frequency_cm-1": 7, "speed_km_per_s": 2.0, "lifetime_ps": 210, "percent_of_heat": 1.7}], "heat_capacity_weighted_anharmonic_linewidth_percent_of_frequency": 4.8, "cubic_forces_at_classical_thermal_displacements_percent_of_harmonic": 28, "four_phonon_percent_of_heat_carrying_phonons_scattering": 28, "tunnelling_percent_of_conductivity": 6}, "ground_state": {"method": "r²SCAN+rVV10", "program": "dft", "energy_above_hull_meV_per_atom": 9, "magnetic_order": "none"}, "notes_on_the_results": {"notes": ["In r²SCAN+rVV10 the crystal has no gap, or one of under 0.1 eV. Heat that electrons carry, which is most of a good metal's, is left out, and so is their scattering of phonons. In our test, InAs, InSb and black phosphorus, whose calculated gaps are under 0.1 eV, came within 13% of their measured conductivities. Cu, TiC and θ-TaN came within 15% of the lattice's part in published calculations that have that scattering, but W was 4 times as high. Al was about 2 to 3.5 times as high as published even without it. TiN, HfN, TaC and NbC, which were checked for their high values, were 4 to 9 times as high as published lattice parts.", "The conductivity would be 45% higher without four-phonon scattering, and 1% lower in the relaxation-time approximation.", "Our own correction for the longest sound waves, which phono3py's mesh samples poorly, gives 14% of the conductivity.", "Tunnelling isn't calculated again for the mean values without four-phonon scattering, with one isotope of each element and in grains, but is held at 0.11 W/(m K).", "By the fitted force constants, the lowest optical mode at Γ is 33 cm⁻¹, with 48% of its kinetic energy on Cd, 34% on Sb (19% on Sb2 and 15% on Sb1) and 12% on Sn; and the lowest mode of the waves that double the cell, at q = (1/2, 1/2, 1/2), is 29 cm⁻¹, with 42% of its kinetic energy on Sb (27% on Sb2 and 15% on Sb1), 41% on Cd and 14% on Sn. Under 40 cm⁻¹ the fit can be off by tens of cm⁻¹, and can hide a weak instability.", "At 600 K its phonons are strongly damped. Heat then also shifts their frequencies, which is left out, and can change the value by a third or more.", "A separate calculation of its harmonic spectrum, by frozen waves, found no imaginary mode at its own wavevectors.", "The remaining notes are on the crystal's structure and ground state.", "The ground state's bands, in r²SCAN+rVV10, touch or overlap only slightly, and that functional can close a real gap."]}, "run_times": {"this_property": ["Drawing of randomly displaced supercells: 1 s on 4 vCPUs (Intel Xeon).", "r²SCAN+rVV10 single point, 182 runs: from 13 s (24 atoms, 16 k-points) to 59 s (40 atoms, 3×3×3 k-mesh) on 16 vCPUs (AMD EPYC), summing to 88 min.", "phono3py and FourPhonon, phonon Boltzmann transport with three-phonon scattering and randomly sampled four-phonon processes, after a fit of force constants to given forces (8 atoms, 1,430 three-phonon q-points): 5.4 min on 16 vCPUs (AMD EPYC).", "Together these used 25 vCPU-hours."]}}